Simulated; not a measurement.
{"formula": "Rb5Li6B11O22", "space_group": "C2", "property": "relaxed structure and ground state", "method": {"name": "rev-vdW-DF2", "program": "VASP 6.6.1", "in_general": "The crystal is relaxed with density functional theory in VASP, a plane-wave PAW code, using rev-vdW-DF2, a nonlocal van der Waals functional, with spin. DFT starts from a learned potential's guess (PET-MAD or PET-OMat) where that lies near the starting structure, and from the starting structure too where the guess goes far. A few collinear magnetic orders are tried wherever a moment survives, and the relaxation keeps the starting symmetry unless such an order lowers it. All this is at 0 K, for perfectly ordered crystals, without zero-point energy, spin–orbit coupling or a Hubbard U. VASP gives the energies, forces and stresses, and our own optimiser moves the atoms and the cell, with the stress corrected for the finite cutoff."}, "structure": {"cell": {"a": 11.651, "b": 7.139, "c": 13.747, "beta": 106.7}, "sites": [["Rb", "2a", 0, 0, 0], ["Rb", "4c", 0.1782, 0.1526, 0.7876], ["Rb", "4c", 0.2028, 0.347, 0.4115], ["Li", "4c", 0.0792, 0.5336, 0.5953], ["Li", "4c", 0.2069, 0.3174, 0.0449], ["Li", "4c", 0.2244, 0.6837, 0.7685], ["B", "2b", 0, 0.1591, 0.5], ["B", "4c", 0.0056, 0.8648, 0.409], ["B", "4c", 0.0115, 0.7246, 0.7661], ["B", "4c", 0.0488, 0.4234, 0.1643], ["B", "4c", 0.1451, 0.5676, 0.9262], ["B", "4c", 0.159, 0.9172, 0.3153], ["O", "2b", 0, 0.348, 0.5], ["O", "2b", 0, 0.7572, 0.5], ["O", "4c", 0.0463, 0.0556, 0.5896], ["O", "4c", 0.0524, 0.5408, 0.246], ["O", "4c", 0.0629, 0.4176, 0.9143], ["O", "4c", 0.063, 0.7604, 0.682], ["O", "4c", 0.0722, 0.871, 0.224], ["O", "4c", 0.1166, 0.7197, 0.8599], ["O", "4c", 0.1314, 0.8872, 0.4064], ["O", "4c", 0.141, 0.3175, 0.159], ["O", "4c", 0.2338, 0.4872, 0.6841], ["O", "4c", 0.2505, 0.0628, 0.001]], "relaxed_in": "rev-vdW-DF2", "starting_structure": "a measured one from the Crystallography Open Database", "before_relaxation": {"space_group": "C2", "cell": {"a": 11.625, "b": 7.101, "c": 13.744, "beta": 106.87}, "sites": [["Rb", "2a", 0, 0, 0], ["Rb", "4c", 0.1758, 0.1466, 0.7871], ["Rb", "4c", 0.2034, 0.3501, 0.4114], ["Li", "4c", 0.0799, 0.5226, 0.5963], ["Li", "4c", 0.2077, 0.3151, 0.0458], ["Li", "4c", 0.2266, 0.6755, 0.7673], ["B", "2b", 0, 0.1541, 0.5], ["B", "4c", 0.0058, 0.8561, 0.4099], ["B", "4c", 0.0134, 0.7168, 0.7655], ["B", "4c", 0.048, 0.4195, 0.1646], ["B", "4c", 0.1471, 0.5635, 0.9269], ["B", "4c", 0.1573, 0.9113, 0.3168], ["O", "2b", 0, 0.3392, 0.5], ["O", "2b", 0, 0.7504, 0.5], ["O", "4c", 0.0457, 0.0479, 0.5894], ["O", "4c", 0.0498, 0.5354, 0.2453], ["O", "4c", 0.0629, 0.416, 0.9139], ["O", "4c", 0.0642, 0.7543, 0.6813], ["O", "4c", 0.0698, 0.8657, 0.225], ["O", "4c", 0.1184, 0.7156, 0.8587], ["O", "4c", 0.1306, 0.8768, 0.4061], ["O", "4c", 0.14, 0.3174, 0.1591], ["O", "4c", 0.2362, 0.4804, 0.6836], ["O", "4c", 0.2495, 0.0596, 0.0011]]}}, "values": {"volume_Å3_per_atom": 12.45, "density_g_per_cm3": 2.85, "formation_energy_eV_per_atom": -2.453, "band_gap_eV": 4.28, "least_direct_gap_eV": 4.42, "magnetic_order": "none"}, "measured": ["Measured at 153 K: a = 11.625 Å, b = 7.101 Å, c = 13.744 Å and β = 106.87° (Yang et al., Crystal Growth & Design, 2011; COD 4500907). The relaxed volume is 0.9% larger. In the measured cell, the relaxed fractional coordinates put every atom within 0.06 Å of its measured place."], "notes_on_the_results": {"notes": ["Relaxed Rb₅Li₆B₁₁O₂₂: space group C2, 44 atoms in the primitive cell, 12.45 Å³ per atom, 2.85 g/cm³", "Neighbours: Rb1 and Rb2 have 10 O at 2.80 to 3.51 Å and 2 Li at 3.24 to 3.41 Å [more O from 3.80 Å]. Rb3 has 9 O at 2.70 to 3.39 Å and 1 Li at 3.07 Å [1 more O at 3.57 Å]. Li1 has 4 O at 1.89 to 2.10 Å [LiO₄, with angles of 70 to 147°]. Li2 has 5 O at 1.93 to 2.21 Å. Li3 has 4 O at 1.84 to 2.03 Å [LiO₄, with angles of 72 to 133°]. B1, B4, B5 and B6 have 3 O at 1.33 to 1.43 Å. B2 and B3 have 4 O at 1.46 to 1.50 Å. O1, O11 and O12 have 1 B at 1.34 to 1.35 Å, 2 Li at 1.84 to 2.03 Å and 2 Rb at 2.88 to 3.07 Å. O2 and O6 have 2 B at 1.47 to 1.49 Å (118 to 121° apart) and 2 Li at 1.99 to 2.10 Å. O3, O4 and O9 have 2 B at 1.39 to 1.49 Å (116 to 123° apart) and 2 Rb (1 at 2.70 to 2.81 and 1 at 3.28 to 3.40 Å). O5 has 2 B at 1.41 and 1.43 Å (120° apart), 1 Li at 2.20 Å and 2 Rb at 3.12 and 3.36 Å. O7 has 2 B at 1.41 and 1.46 Å (114° apart) and 3 Rb (1 at 3.09, 1 at 3.34 and 1 at 3.51 Å). O8 has 2 B at 1.39 and 1.50 Å (124° apart), 2 Li at 2.03 and 2.21 Å and 2 Rb at 3.33 and 3.39 Å. O10 has 1 B at 1.33 Å, 2 Li at 1.86 and 1.93 Å and 3 Rb (1 at 3.13, 1 at 3.25 and 1 at 3.34 Å). The shortest Li–B distance is 2.39 Å, Li–Li 2.64 Å and Rb–B 3.24 Å.", "Formation energy: −2.453 eV per atom, from bcc Rb (space group Im-3m), bcc Li (space group Im-3m), α-rhombohedral B (space group R-3m) and O₂ molecules.", "Magnetism: no moments survive from a start with parallel spins.", "Band gap (rev-vdW-DF2): 4.28 eV, indirect, from a point near k = (0, 0.67, 0) to Γ. The least direct gap is 4.42 eV, at Γ. Here k is in the reciprocal axes of the conventional cell."]}, "run_times": {"this_calculation": ["The learned potential PET-MAD, first guess at the structure, which DFT may not use (44 atoms): 37 s on 4 vCPUs (Intel Xeon).", "VASP, rev-vdW-DF2 single point, 2 runs (44 atoms): 8.2 min (15 k-points, spin-polarised, light settings) and 24 min (42 k-points) on 32 vCPUs (AMD EPYC).", "The learned potential PET-OMat, finite-difference Hessian to precondition DFT's relaxation (44 atoms): 25 s on 4 vCPUs (AMD EPYC).", "VASP, rev-vdW-DF2 relaxation (44 atoms, 15 k-points, 5 steps): 9.2 min on 32 vCPUs (AMD EPYC).", "VASP, rev-vdW-DF2 single point with band energies (44 atoms, 24 k-points, bands at 65 k-points): 14 min on 32 vCPUs (AMD EPYC).", "Together these used 29 vCPU-hours."]}}